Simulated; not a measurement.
{"formula": "Rb3GdBr6", "space_group": "C2", "property": "magnetic ordering temperature, exchange couplings and magnons", "method": {"name": "r²SCAN+rVV10 fit to collinear orders' energies, with a classical Monte Carlo", "program": "The DFT code and UppASD 6.0.2", "known_error": "Our tests had too few crystals with such spins to give its error."}, "notes": ["These values belong to the calculated collinear order, which may well not be the real one, and another order would have others.", "The couplings are from the energies of collinear orders, with the relaxed crystal held. 14 runs were made, in cells of up to 40 atoms. The k-meshes have 9 to 12 points.", "The remaining notes are on the crystal's structure and ground state.", "The gap of a halide in r²SCAN+rVV10 is typically 25 to 35% too narrow, by our tests.", "r²SCAN+rVV10 can choose the wrong magnetic order, or give one to a crystal that really has none."], "caution": "Some of these results are doubtful; see the notes after them.", "structure": {"cell": {"a": 8.381, "b": 13.874, "c": 7.948, "beta": 110.99}, "sites": [["Rb", "2a", 0, 0, 0], ["Rb", "2a", 0, 0.3196, 0], ["Rb", "2b", 0, 0.8457, 0.5], ["Gd", "2a", 0, 0.6556, 0], ["Br", "4c", 0.1944, 0.6588, 0.7731], ["Br", "4c", 0.2142, 0.8013, 0.2166], ["Br", "4c", 0.2212, 0.5128, 0.2204]], "relaxed_in": "r²SCAN+rVV10", "starting_structure": "a calculated one, made by putting other elements into a structure from the Materials Project or the Crystallography Open Database and relaxing it with the learned potential PET-OMat"}, "values": {"curie_temperature_K": null}, "ground_state": {"method": "r²SCAN+rVV10", "program": "dft", "energy_above_hull_meV_per_atom": 70, "magnetic_order": "ferromagnetic", "kind_of_order_is_decided_in_this_method": false}, "notes_on_the_results": {"notes": ["The fit is too poor for any of the figures below to be given as a value. Such a misfit comes from couplings of more than two spins, from orbitals that are filled differently in different orders, or from longer couplings than could be fitted.", "They are fitted to E = −Σ J e·e over pairs of unit vectors, so a positive J favours parallel spins. There are 4 couplings, out to 9.3 Å, which take in those of longer bonds. Of the couplings, 2 are too small to tell from none, and taken as none. The fit misses the energies by 0.00 meV per spin, where those energies span 0.00 meV per spin. The spins are Gd 7.0 μB, by the orders' net moments.", "No coupling reaches 0.01 meV, so its spins are as good as free, and there are no values.", "The remaining notes are on the crystal's structure and ground state.", "The magnetic order is undecided, since the lowest states are too close to rank with confidence. The spins lie 7.9 Å or more apart and hardly couple, so they would be paramagnetic at all but the lowest temperatures."]}, "run_times": {"this_property": ["r²SCAN+rVV10 single point, 14 runs (spin-polarised): from 13 s (20 atoms, 12 k-points) to 44 s (40 atoms, 9 k-points) on 16 vCPUs (Intel Xeon), summing to 6.0 min."]}}